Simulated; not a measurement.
{"formula": "SrIn2P2", "space_group": "P6_3/mmc", "property": "self-trapping of a carrier as a small polaron", "of": {"carrier": "electron"}, "method": {"name": "r²SCAN+rVV10 supercell at one k-point, searched from several distortions in PBEsol, with the carrier's self-interaction avoided by taking its energy from an orbital of the distorted, neutral cell and its forces from a run with a twentieth of it", "program": "VASP 6.6.1, with our DFT code for the permittivities", "known_error": "In 34 cases in oxides and halides, of which only three were free holes, it agreed with measurement on whether a carrier traps itself."}, "notes": ["A starting distortion around a single atom was calculated for In and Sr, and for no other element."], "caution": "The crystal's structure or ground state is in some doubt; see the notes after the results.", "values": {"trapping_energy_eV": 0.0}, "structure": {"cell": {"a": 4.105, "c": 17.855}, "sites": [["Sr", "2a", 0, 0, 0], ["In", "4f", "1/3", "2/3", 0.1722], ["P", "4f", "1/3", "2/3", 0.6087]], "relaxed_in": "r²SCAN+rVV10", "starting_structure": "a measured one from the Crystallography Open Database"}, "ground_state": {"method": "r²SCAN+rVV10", "program": "our DFT code", "energy_above_hull_meV_per_atom": 0, "magnetic_order": "none"}, "notes_on_the_results": {"notes": ["The supercell has 70 atoms, and its images lie 10.9 Å apart. In that cell, at one mean-value k-point, away from Γ, VASP relaxed five starting distortions with PBEsol, in which none bound the electron, and then the likeliest of them with r²SCAN+rVV10. In r²SCAN+rVV10, at that k-point, the undistorted cell's lowest empty orbital is 42% on In, 29% on P and 29% on Sr, counting only what lies within spheres about the atoms, which would miss much of it if it is s-like.", "No self-trapped electron was found. From the likeliest starting structure it spread too far to count as localised in both functionals, even when the forces that it exerts on the atoms were artificially increased. So the trapping energy is given as 0. A large polaron, wider than the cell, isn't ruled out.", "The remaining notes are on the crystal's structure and ground state.", "Learned potentials relaxed some other structures of this formula and put them higher, and DFT didn't calculate them, so one may still be lower.", "At its size, the gap in r²SCAN+rVV10 is typically 20 to 40% too narrow, by our tests, and can be under half the real one."]}, "run_times": {"this_property": ["Our DFT code, r²SCAN single point, 2 runs (10 atoms): 7 s (72 k-points) and 9 s (243 k-points) on 4 vCPUs (AMD EPYC).", "Our DFT code, r²SCAN single point with band energies, 2 runs (10 atoms, 128 k-points): 9 s (bands at 13 k-points) and 19 s (bands at 66 k-points) on 4 vCPUs (AMD EPYC).", "Our DFT code, r²SCAN DFPT Γ-point phonons, permittivity and Born charges with their ground state (10 atoms, 128 k-points, further k-points of its own for the field's response): 60 s on 16 vCPUs (AMD EPYC)."]}}